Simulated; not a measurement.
{"formula": "YMgPd2", "space_group": "Fm-3m", "property": "orbital make-up of the electronic states", "method": {"name": "r²SCAN, with Löwdin's projections of the states", "program": "our DFT code", "known_error": "In our tests on 61 crystals, our DFT code and VASP agreed within 0.05 eV on a centre and 1 point on a share nine times in ten, but another choice of orbitals often changes a share by 10 to 60% of itself, and typically moves a centre by 0.1 eV, or by 0.3 for an early metal's d and 0.7 for a metal's p."}, "notes": ["Our DFT code projects the states on free atoms' orbitals, made orthogonal by Löwdin's method, and our own script averages over energy, so counts and shares are approximate.", "A shell's centre is the mean energy of the middle 80% of its filled states, over all its element's atoms, and its marks are the means around their 10% and 90% points. Its count includes its share of the bonds, so a formally empty shell has one too.", "Energies are from the Fermi level, and states are counted down to −12 eV, or −17 for Y 4d. A shell may have gaps between its marks, so its centre is a mean and needn't be a level. Weight in a distant band can pull a mark far out, and the centre too.", "Densities of states are of both spins, and are converged to about 5%, except beside narrow peaks and in dips. Those at the Fermi level are averaged over about 0.1 eV, so beside a steep edge they take in its tail.", "The rest of the states lies in shells that aren't named, such as most elements' outer s, or in no orbital, as between the atoms. Most metals' empty p shells aren't projected on, so their neighbours' counts and shares take in part of that weight.", "The d shell of Y is wide enough to take in part of the neighbours' states, so its weight in the filled states and at the Fermi level can be too high."], "structure": {"cell": {"a": 6.717}, "sites": [["Y", "4a", 0, 0, 0], ["Mg", "4b", 0.5, 0.5, 0.5], ["Pd", "8c", 0.25, 0.25, 0.25]], "relaxed_in": "r²SCAN", "starting_structure": "a calculated one from the Alexandria database"}, "values": {"filled_shells": {"Y 4d": {"electrons_per_atom": 2.1, "centre_eV": -2.67, "lower_mark_eV": -4.5, "upper_mark_eV": -0.3}, "Pd 4d": {"electrons_per_atom": 9.4, "centre_eV": -3.26, "lower_mark_eV": -4.2, "upper_mark_eV": -2.3}}, "states_at_the_fermi_level_per_eV_per_atom": 0.48, "mean_states_per_eV_per_atom_in_ranges_from_the_fermi_level": {"−1.5 to 0 eV": 0.38, "−0.3 to 0 eV": 0.45, "0 to 0.3 eV": 0.56, "0 to 1.5 eV": 0.53}, "shares_at_the_fermi_level_percent": {"Y 4d": 43, "Pd 4d": 18, "the rest": 39}, "states_at_the_fermi_level_per_eV_per_atom_of_its_element": {"Y 4d": 0.82, "Pd 4d": 0.17}}, "ground_state": {"method": "r²SCAN", "program": "our DFT code", "energy_above_hull_meV_per_atom": 28, "magnetic_order": "none"}, "notes_on_the_results": {"notes": ["Within 1.5 eV of the Fermi level the density of states, per eV and atom and averaged over about 0.1 eV, is highest (0.62) at +1.15 eV. Within 1.5 eV of the Fermi level it is lowest (0.28) at −0.95 eV."]}, "run_times": {"this_property": ["Our DFT code, r²SCAN single point with density of states (4 atoms, 9×9×9 k-mesh, 17×17×17 k-mesh for the density of states): 13 s on 4 vCPUs (AMD EPYC)."]}}